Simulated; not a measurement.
{"formula": "Mg2NiO3", "space_group": "C2/m", "property": "band gap and magnetic moments under pressure", "method": {"name": "r²SCAN+U (U = 2.4 eV on Ni), from cells of slightly less and more volume with the shape and atoms relaxed, at 0 K", "program": "dft", "known_error": "In our tests of r²SCAN on nine mostly stiff crystals without moments, the gap's dE/d ln V was on average 1.0 eV from the measured one and its dE/dP 7 meV per GPa, though a soft crystal's error per GPa can be many times that, and those tests say nothing of a magnet's slopes."}, "notes": ["The remaining notes are on the crystal's structure and ground state.", "In our tests on oxides of divalent Mn or Ni, the gap in r²SCAN with a U was mostly too narrow, by up to 1.8 eV.", "r²SCAN+U can choose the wrong magnetic order, or give one to a crystal that really has none."], "structure": {"cell": {"a": 5.144, "b": 8.91, "c": 5.127, "beta": 109.53}, "sites": [["Mg", "2a", 0, 0, 0], ["Mg", "2d", 0, 0.5, 0.5], ["Mg", "4g", 0, 0.3317, 0], ["Ni", "4h", 0, 0.1664, 0.5], ["O", "4i", 0.2524, 0, 0.7525], ["O", "8j", 0.25, 0.3341, 0.7524]], "relaxed_in": "r²SCAN+U (U = 2.4 eV on Ni)", "starting_structure": "a calculated one from the Alexandria database"}, "values": {"gap_slope_with_pressure_meV_per_GPa": 8.4, "gap_slope_with_log_volume_eV": -1.53, "least_direct_gap_slope_with_log_volume_eV": -1.47, "log_moment_slope_with_log_volume": 0.0, "hydrostatic_bulk_modulus_GPa": 181}, "ground_state": {"method": "r²SCAN+U", "program": "dft", "energy_above_hull_meV_per_atom": 7, "band_gap_eV": 4.11, "magnetic_order": "antiferromagnetic"}, "notes_on_the_results": {"notes": ["With 2% less and more volume (steps of 0.02 in ln V), and the shape and atoms relaxed, in the same magnetic order, the pressure changes by +3.77 and −3.47 GPa, which is a bulk modulus of 181 GPa. Each 1% of volume changes a by 0.33%, b by 0.34% and c by 0.33%, and the angles too.", "The r²SCAN+U gap changes by +29 meV when squeezed and by −32 meV when stretched, so dE/d ln V is −1.53 eV and dE/dP is 8.4 meV per GPa.", "The least direct gap changes by +28 meV when squeezed and by −31 meV when stretched, so its dE/d ln V is −1.47 eV and its dE/dP is 8.1 meV per GPa.", "The integral of the spin density's size, which is 0.34 μB per atom, changes by +0.01% when squeezed and by −0.01% when stretched, so d ln m/d ln V is 0.00."]}, "run_times": {"this_property": ["r²SCAN+U relaxation in a fixed cell, 7 runs (24 atoms, 196 k-points, spin-polarised): from 27 s (1 step) to 55 s (3 steps) on 16 vCPUs (AMD EPYC), summing to 4.8 min.", "r²SCAN+U single point with band energies, 3 runs (24 atoms, 196 k-points, bands at 58 k-points, spin-polarised): 23 s each on 16 vCPUs (AMD EPYC), summing to 69 s.", "Together these used 94 vCPU-minutes."]}}